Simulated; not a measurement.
{"formula": "PbZr3O4F6", "space_group": "Fm-3m", "property": "electronic permittivity and Born charges", "method": {"name": "HSE06 perturbation theory, with the ions held, on the structure from r²SCAN", "program": "dft", "known_error": "In our tests of HSE06 on 19 crystals without moments, the electronic permittivity was typically 2% from the measured one, and at worst 35% too low."}, "notes": ["The indices and the reflectance, at normal incidence, hold well below the gap and above the vibrations, and the polarisability is by Clausius and Mossotti's relation.", "Tensors have x along a and y in the plane of a and b, and a Born tensor is that of the atom at its site's listed position, with a row for each direction of the field.", "The structure's stability wasn't tested in HSE06.", "The values leave out spin–orbit coupling.", "The remaining notes are on the crystal's structure and ground state.", "The gap in r²SCAN is typically 20 to 30% too narrow, by our tests.", "With spin–orbit coupling a gap in r²SCAN is usually too narrow, so it needn't be nearer the real one than the gap without."], "structure": {"cell": {"a": 10.947}, "sites": [["Pb", "8c", 0.25, 0.25, 0.25], ["Zr", "24e", 0.2769, 0, 0], ["O", "32f", 0.3841, 0.3841, 0.3841], ["F", "48h", 0, 0.164, 0.164]], "relaxed_in": "r²SCAN", "starting_structure": "a calculated one from the Materials Project"}, "values": {"electronic_permittivity": 3.77, "refractive_index": 1.94, "principal_refractive_indices": [1.941, 1.941, 1.941], "birefringence": 0.0, "reflectance_below_the_gap": 0.102, "electronic_polarisability_Å3_per_formula_unit": 18.8, "electronic_permittivity_tensor": [[3.77, 0, 0], [0, 3.77, 0], [0, 0, 3.77]], "born_charges_e": [{"site": "Pb", "mean": 3.37}, {"site": "Zr", "mean": 5.06, "tensor": [[4.89, 0, 0], [0, 5.14, 0], [0, 0, 5.14]]}, {"site": "O", "mean": -2.34, "tensor": [[-2.34, -0.09, -0.09], [-0.09, -2.34, -0.09], [-0.09, -0.09, -2.34]]}, {"site": "F", "mean": -1.53, "tensor": [[-1.02, 0, 0], [0, -1.79, 0.96], [0, 0.96, -1.79]]}]}, "ground_state": {"method": "r²SCAN", "program": "dft", "energy_above_hull_meV_per_atom": 0, "magnetic_order": "none"}, "run_times": {"this_property": ["HSE06 single point (28 atoms, 2×2×2 k-mesh): 16 s on 16 vCPUs (Intel Xeon).", "HSE06 DFPT permittivity and Born charges with their ground state (28 atoms, 2×2×2 k-mesh, further k-points of its own for the field's response): 59 s on 16 vCPUs (Intel Xeon).", "Together these used 20 vCPU-minutes."]}}